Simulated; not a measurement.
{"series": "Capture at the (+1/0) level of Sn_Ga in β-Ga₂O₃, alone and with a neighbouring defect", "what_changes": "the neighbour", "about": "These values are gathered from the members' own records, and the series may have further members that aren't given here. A pair of members is compared in the methods that have both. The methods disagree on it if two put it in opposite orders, each by more than any stated margin, and it's otherwise too close to tell if one is within that margin. Signs are counted likewise. A percentage is null where the mean size is within the margin. Agreement between methods doesn't show that they're right.", "quantities": [{"quantity": "the level above the valence band, in eV", "methods_and_checks": ["DFT, in supercells of 120 to 224 sites, with the screened hybrid HSE06, r²SCAN with 1/ε∞ of exact exchange (DD-r²SCAN), the middle-range hybrid HISS and plain r²SCAN. Each has its own band edges and its own curves, along the line between the two charges' minima. A small v is a vacancy. HSE06's levels passed their lab check, missing 55 measured ones, mostly in Si, Ge and GaN, by 0.13 eV on average (10% of the gap), while HISS's and r²SCAN's failed it. HSE06's differences within a host missed by 0.14 eV, nearly their own mean size, its only three in oxides were about 0.4 eV too shallow, and no gate oxide or silicon nitride was checked."], "members": [{"member": "Be_Ga–Sn_Ga", "note": "It lies on site 1 of Ga's 2 kinds (4 O at a mean 1.84 Å in the crystal) and site 2 of Ga's 2 kinds (6 O at a mean 2.00 Å in the crystal).", "HSE06": 0.83, "DD-r²SCAN": 1.66, "r²SCAN": 0.04}, {"member": "C_O–Sn_Ga", "note": "It lies on site 2 of Ga's 2 kinds (6 O at a mean 2.00 Å in the crystal) and site 3 of O's 3 kinds (3 Ga at a mean 1.87 Å in the crystal). 0 is never the stable charge. Its own record has further notes.", "HSE06": 3.24, "DD-r²SCAN": 3.7, "HISS": 3.79, "r²SCAN": 2.15}, {"member": "F_O–Sn_Ga", "note": "It lies on site 1 of O's 3 kinds (3 Ga at a mean 1.91 Å in the crystal) and site 2 of Ga's 2 kinds (6 O at a mean 2.00 Å in the crystal). +1 is never the stable charge. Its own record has further notes.", "HSE06": 3.56, "DD-r²SCAN": 4.34, "HISS": 4.28, "r²SCAN": 2.71}, {"member": "Mg_Ga–Sn_Ga", "note": "It lies on site 2 of Ga's 2 kinds (6 O at a mean 2.00 Å in the crystal) and site 2 of Ga's 2 kinds (6 O at a mean 2.00 Å in the crystal). It's outside the gap in r²SCAN.", "HSE06": 0.5, "HISS": 1.13, "r²SCAN": -0.07}, {"member": "Ca_Ga–Sn_Ga", "note": "It lies on site 2 of Ga's 2 kinds (6 O at a mean 2.00 Å in the crystal) and site 2 of Ga's 2 kinds (6 O at a mean 2.00 Å in the crystal). It's outside the gap in r²SCAN.", "HSE06": 0.47, "DD-r²SCAN": 1.25, "HISS": 1.08, "r²SCAN": -0.1}, {"member": "Fe_Ga–Sn_Ga", "note": "It lies on site 2 of Ga's 2 kinds (6 O at a mean 2.00 Å in the crystal) and site 2 of Ga's 2 kinds (6 O at a mean 2.00 Å in the crystal).", "HSE06": 3.33, "DD-r²SCAN": 4.12, "HISS": 3.64, "r²SCAN": 2.76}]}, {"quantity": "the mean of the two charges' relaxation energies, in eV", "methods_and_checks": ["DFT, in supercells of 120 to 224 sites, with the screened hybrid HSE06, r²SCAN with 1/ε∞ of exact exchange (DD-r²SCAN), the middle-range hybrid HISS and plain r²SCAN. Each has its own band edges and its own curves, along the line between the two charges' minima. A small v is a vacancy. These missed their lab check: 20 in HSE06, mostly in GaN, were too large by 0.17 eV on average (53% of their mean), as an offset and not a factor, though changes within a host were good to 28%."], "members": [{"member": "Be_Ga–Sn_Ga", "note": "It lies on site 1 of Ga's 2 kinds (4 O at a mean 1.84 Å in the crystal) and site 2 of Ga's 2 kinds (6 O at a mean 2.00 Å in the crystal). HSE06's and r²SCAN's rest on an extended curve.", "HSE06": 1.45, "DD-r²SCAN": 1.69, "HISS": 1.81}, {"member": "C_O–Sn_Ga", "note": "It lies on site 2 of Ga's 2 kinds (6 O at a mean 2.00 Å in the crystal) and site 3 of O's 3 kinds (3 Ga at a mean 1.87 Å in the crystal). 0 is never the stable charge. Its own record has further notes. HSE06's, DD-r²SCAN's, HISS's and r²SCAN's rest on an extended curve."}, {"member": "F_O–Sn_Ga", "note": "It lies on site 1 of O's 3 kinds (3 Ga at a mean 1.91 Å in the crystal) and site 2 of Ga's 2 kinds (6 O at a mean 2.00 Å in the crystal). +1 is never the stable charge. Its own record has further notes. HSE06's and r²SCAN's rest on an extended curve.", "HSE06": 1.21, "DD-r²SCAN": 1.31, "HISS": 1.39}, {"member": "Mg_Ga–Sn_Ga", "note": "It lies on site 2 of Ga's 2 kinds (6 O at a mean 2.00 Å in the crystal) and site 2 of Ga's 2 kinds (6 O at a mean 2.00 Å in the crystal). HSE06's and r²SCAN's rest on an extended curve.", "HSE06": 1.13, "DD-r²SCAN": 1.36, "HISS": 1.46, "r²SCAN": 0.4}, {"member": "Ca_Ga–Sn_Ga", "note": "It lies on site 2 of Ga's 2 kinds (6 O at a mean 2.00 Å in the crystal) and site 2 of Ga's 2 kinds (6 O at a mean 2.00 Å in the crystal). HSE06's and r²SCAN's rest on an extended curve.", "HSE06": 1.11, "DD-r²SCAN": 1.33, "HISS": 1.41, "r²SCAN": 0.38}, {"member": "Fe_Ga–Sn_Ga", "note": "It lies on site 2 of Ga's 2 kinds (6 O at a mean 2.00 Å in the crystal) and site 2 of Ga's 2 kinds (6 O at a mean 2.00 Å in the crystal). r²SCAN's rests on an extended curve.", "HSE06": 0.96, "DD-r²SCAN": 1.03, "r²SCAN": 0.73}]}, {"quantity": "the classical barrier to capturing an electron, in eV, where the level is in the gap and the curves give one under 2.5", "methods_and_checks": ["DFT, in supercells of 120 to 224 sites, with the screened hybrid HSE06, r²SCAN with 1/ε∞ of exact exchange (DD-r²SCAN), the middle-range hybrid HISS and plain r²SCAN. Each has its own band edges and its own curves, along the line between the two charges' minima. A small v is a vacancy. These missed their lab check: half of 16 in HSE06 were 0.12 to 2.3 eV where the measured activation energy is under 0.09, so a high one doesn't show that the real capture is slow."], "members": [{"member": "Be_Ga–Sn_Ga", "note": "It lies on site 1 of Ga's 2 kinds (4 O at a mean 1.84 Å in the crystal) and site 2 of Ga's 2 kinds (6 O at a mean 2.00 Å in the crystal)."}, {"member": "C_O–Sn_Ga", "note": "It lies on site 2 of Ga's 2 kinds (6 O at a mean 2.00 Å in the crystal) and site 3 of O's 3 kinds (3 Ga at a mean 1.87 Å in the crystal). 0 is never the stable charge. Its own record has further notes. HSE06's, HISS's and r²SCAN's rest on an extended curve."}, {"member": "F_O–Sn_Ga", "note": "It lies on site 1 of O's 3 kinds (3 Ga at a mean 1.91 Å in the crystal) and site 2 of Ga's 2 kinds (6 O at a mean 2.00 Å in the crystal). +1 is never the stable charge. Its own record has further notes. HSE06's, DD-r²SCAN's and r²SCAN's rest on an extended curve.", "HSE06": 0.05, "DD-r²SCAN": 0.0, "HISS": 0.01}, {"member": "Mg_Ga–Sn_Ga", "note": "It lies on site 2 of Ga's 2 kinds (6 O at a mean 2.00 Å in the crystal) and site 2 of Ga's 2 kinds (6 O at a mean 2.00 Å in the crystal)."}, {"member": "Ca_Ga–Sn_Ga", "note": "It lies on site 2 of Ga's 2 kinds (6 O at a mean 2.00 Å in the crystal) and site 2 of Ga's 2 kinds (6 O at a mean 2.00 Å in the crystal)."}, {"member": "Fe_Ga–Sn_Ga", "note": "It lies on site 2 of Ga's 2 kinds (6 O at a mean 2.00 Å in the crystal) and site 2 of Ga's 2 kinds (6 O at a mean 2.00 Å in the crystal). r²SCAN's rests on an extended curve.", "HSE06": 0.0, "DD-r²SCAN": 0.04, "r²SCAN": 0.06}]}, {"quantity": "the classical barrier to capturing a hole, in eV, where the level is in the gap and the curves give one under 2.5", "methods_and_checks": ["DFT, in supercells of 120 to 224 sites, with the screened hybrid HSE06, r²SCAN with 1/ε∞ of exact exchange (DD-r²SCAN), the middle-range hybrid HISS and plain r²SCAN. Each has its own band edges and its own curves, along the line between the two charges' minima. A small v is a vacancy. These missed their lab check: half of 16 in HSE06 were 0.12 to 2.3 eV where the measured activation energy is under 0.09, so a high one doesn't show that the real capture is slow."], "members": [{"member": "Be_Ga–Sn_Ga", "note": "It lies on site 1 of Ga's 2 kinds (4 O at a mean 1.84 Å in the crystal) and site 2 of Ga's 2 kinds (6 O at a mean 2.00 Å in the crystal). HSE06's, DD-r²SCAN's and r²SCAN's rest on an extended curve.", "HSE06": 0.06, "DD-r²SCAN": 0.0, "HISS": 0.02}, {"member": "C_O–Sn_Ga", "note": "It lies on site 2 of Ga's 2 kinds (6 O at a mean 2.00 Å in the crystal) and site 3 of O's 3 kinds (3 Ga at a mean 1.87 Å in the crystal). 0 is never the stable charge. Its own record has further notes. HSE06's is not found, as the level stops moving."}, {"member": "F_O–Sn_Ga", "note": "It lies on site 1 of O's 3 kinds (3 Ga at a mean 1.91 Å in the crystal) and site 2 of Ga's 2 kinds (6 O at a mean 2.00 Å in the crystal). +1 is never the stable charge. Its own record has further notes."}, {"member": "Mg_Ga–Sn_Ga", "note": "It lies on site 2 of Ga's 2 kinds (6 O at a mean 2.00 Å in the crystal) and site 2 of Ga's 2 kinds (6 O at a mean 2.00 Å in the crystal). HSE06's and DD-r²SCAN's rest on an extended curve.", "HSE06": 0.07, "DD-r²SCAN": 0.0, "HISS": 0.01}, {"member": "Ca_Ga–Sn_Ga", "note": "It lies on site 2 of Ga's 2 kinds (6 O at a mean 2.00 Å in the crystal) and site 2 of Ga's 2 kinds (6 O at a mean 2.00 Å in the crystal). HSE06's and DD-r²SCAN's rest on an extended curve.", "HSE06": 0.07, "DD-r²SCAN": 0.0, "HISS": 0.01}, {"member": "Fe_Ga–Sn_Ga", "note": "It lies on site 2 of Ga's 2 kinds (6 O at a mean 2.00 Å in the crystal) and site 2 of Ga's 2 kinds (6 O at a mean 2.00 Å in the crystal)."}]}]}